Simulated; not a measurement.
{"formula": "Rb3NpPu2S6", "space_group": "C2/m", "property": "refractive index and optical absorption", "method": {"name": "r²SCAN+rVV10 by independent particles, moved to HSE06's gap, without excitons, local fields, phonons or spin–orbit coupling", "program": "dft", "known_error": "We have no test on magnets, and in our tests on 54 other crystals with direct gaps over 1.2 eV, it missed the refractive index measured below the gap by 3% on average."}, "notes": ["Spin–orbit coupling, which is left out, splits a partly filled f shell, and may change the gap and this spectrum markedly.", "The onsets share the error of HSE06's gap. We have no test on such magnets, and in our tests on four magnetic dioxides of actinides HSE06 missed the measured gap by 0.3 eV on average.", "The remaining notes are on the crystal's structure and ground state.", "A partly filled 5f shell has several states in r²SCAN, and a calculation can end in one that is up to 0.1 eV per atom above the lowest, with another gap and another ranking of the magnetic orders.", "The ground state's moments on neptunium and plutonium are the spins alone, without the orbital moments that spin–orbit coupling brings. The real moments on neptunium and plutonium, and their order, may be quite different, or they may vanish.", "r²SCAN puts the filled 5f levels of neptunium and plutonium too high and the empty ones too low, so the real gap may be much wider than r²SCAN's.", "r²SCAN+rVV10 can choose the wrong magnetic order, or give one to a crystal that really has none."], "caution": "The crystal's structure or ground state is in some doubt; see the notes after the results.", "values": {"refractive_index_at_long_wavelengths": 2.3, "electronic_permittivity": 5.32, "refractive_index_at_589_nm": 3.03, "refractive_index_at_589_nm_by_polarisation": {"nearly perpendicular to the ab plane": 2.21, "at 3° from a": 3.19, "along b": 3.7}, "birefringence_at_long_wavelengths": 0.365, "birefringence_at_589_nm": 1.486, "abbe_number": null, "onset_of_direct_absorption_at_1_per_μm_eV": 2.03, "onset_above_band_gap_eV": 0.34, "onset_of_direct_absorption_at_10_per_μm_eV": 2.1, "direct_absorption_at_589_nm_per_μm": 10, "efficiency_of_an_ideal_solar_cell_0.5_μm_thick_by_direct_absorption_percent": 19.4}, "structure": {"cell": {"a": 7.235, "b": 12.456, "c": 7.953, "beta": 107.68}, "sites": [["Rb", "2a", 0, 0, 0], ["Rb", "4g", 0, 0.3337, 0], ["Np", "2d", 0, 0.5, 0.5], ["Pu", "4h", 0, 0.1667, 0.5], ["S", "4i", 0.2313, 0, 0.695], ["S", "8j", 0.2317, 0.3334, 0.6963]], "relaxed_in": "r²SCAN+rVV10", "starting_structure": "a calculated one from the Alexandria database"}, "ground_state": {"method": "r²SCAN+rVV10", "program": "dft", "energy_above_hull_meV_per_atom": 0, "magnetic_order": "ferromagnetic", "kind_of_order_is_decided_in_this_method": false}, "notes_on_the_results": {"notes": ["Every transition is moved up by 1.30 eV, which makes the least direct gap 1.83 eV, as in HSE06. The band gap in HSE06 is 1.69 eV, and without phonons nothing is absorbed between the two.", "The transition across r²SCAN+rVV10's least direct gap, at Γ, is forbidden or nearly so: its Kane energy 2|p|²/m is under 0.01 eV. No transition at that point up to 3.0 eV higher has a mean Kane energy of 1 eV.", "Some polarisation reaches 1 per μm at 2.01 eV, and at 2.19 eV all of them do, a spread of 0.18 eV. The first polarisation lies nearly perpendicular to the ac plane and the last perpendicular to the ab plane, 89° apart.", "Up to 9 eV, the mean ε₂, smoothed by 0.1 eV, has peaks of 3.5 at 2.3 eV, 2.1 at 3.7 eV and 5.1 at 6.6 eV.", "Light of 589 nm lies above the direct gap, so the index there is the real part of a complex one, which we haven't tested and which can change fast with the wavelength. The mean index doesn't rise from 656 nm to 486, where it is 2.64 and 2.16, so it has no Abbe number.", "The mean indices, the absorption, its onsets and the efficiency are from n and k averaged over the three principal polarisations, whose permittivities are the eigenvalues of the complex tensor. The electronic permittivity is the mean of those eigenvalues in the static limit, and so needn't be the mean index squared. At 589 nm the three polarisations have indices of 2.21, 3.19 and 3.70, and coefficients 4πk/λ of 0.43, 11 and 20 per μm. The onsets that are given for single polarisations are for linear ones, which needn't be these. Where the polarisations differ much, a real film or powder can be far from their mean, depending on its grains' size and orientation.", "Sunlight (AM1.5G) offers 22.8 mA/cm² above the band gap of 1.69 eV, of which a film 500 nm thick on a mirror, with no reflection at its front, absorbs 15.3 by direct transitions. With only the radiative loss of a perfect absorber with that gap, a film's efficiency would be 19.4%. That is as uncertain as the absorption near the edge.", "The shift exceeds the gap that it corrects, so the strength of the absorption near the edge is uncertain. Where that absorption is strong, the index is uncertain too, even at long wavelengths. A first run for the spectrum, which isn't listed, settled in another electronic state. It was repeated from the ground state's saved density, and its time includes finding that density again. That density is from an SCF without the optical output, with a smearing of 0.05 eV, starting moments of up to 4.77 μB (the ground state's reach 4.77) and the setting mixing: {negative_modes: turned}. The listed iterations are the optical run's alone. In a magnet one shift for all transitions is crude, and those within an ion's own shell, which colour many such crystals, are missing. With Np and Pu, spin–orbit coupling could lower the edge by anything from almost nothing to about 1.2 eV, and no value from this spectrum is corrected for that. If p, d or f levels of Np and Pu form a band edge, spin–orbit coupling mixes them, which can brighten a weak or forbidden transition, though not one that parity forbids, and can shrink the spread between polarisations. r²SCAN+rVV10 misplaces the f levels of Np and Pu, so the transitions from or to them are unreliable.", "The remaining notes are on the crystal's structure and ground state.", "The magnetic order is undecided, since an order that lay near or below parallel spins in rougher runs has no final run on this structure."]}, "run_times": {"this_property": ["HSE06 single point with band energies, 2 runs (12 atoms, 3×3×3 k-mesh, bands at 9 k-points, spin-polarised): 20 to 47 min each on 16 vCPUs.", "PBEsol+U single point, 2 runs (12 atoms, 8 k-points, spin-polarised): 27 s to 6.1 min each on 4 vCPUs (Intel Xeon).", "PBEsol+U search for the lowest filling of the orbitals (12 atoms, 8 k-points, spin-polarised, light settings): 3.9 min on 4 vCPUs (Intel Xeon).", "r²SCAN+rVV10 single point with independent-particle optics (12 atoms, 120 k-points, 97 empty bands, k·p interpolation between the k-points, spin-polarised): 46 min on 32 vCPUs (Intel Xeon).", "r²SCAN+rVV10 single point with independent-particle optics (12 atoms, 120 k-points, 1 k-point for the optics, 56 empty bands, spin-polarised): 48 min on 16 vCPUs (Intel Xeon).", "Together these used 56 vCPU-hours."]}}